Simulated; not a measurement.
{"formula": "CaCuGa4", "space_group": "Cmcm", "property": "orbital make-up of the electronic states", "method": {"name": "r²SCAN, with Löwdin's projections of the states", "program": "our DFT code", "known_error": "In our tests on 61 crystals, our DFT code and VASP agreed within 0.05 eV on a centre and 1 point on a share nine times in ten, but another choice of orbitals often changes a share by 10 to 60% of itself, and typically moves a centre by 0.1 eV, or by 0.3 for an early metal's d and 0.7 for a metal's p."}, "notes": ["Our DFT code projects the states on free atoms' orbitals, made orthogonal by Löwdin's method, and our own script averages over energy, so counts and shares are approximate.", "A shell's centre is the mean energy of the middle 80% of its filled states, over all its element's atoms, and its marks are the means around their 10% and 90% points. Its count includes its share of the bonds, so a formally empty shell has one too.", "Energies are from the Fermi level, and states are counted down to −12 eV, or −17 for Ga 4s and Ga 4p. A shell may have gaps between its marks, so its centre is a mean and needn't be a level. Weight in a distant band can pull a mark far out, and the centre too.", "Densities of states are of both spins, and are converged to about 5%, except beside narrow peaks and in dips. Those at the Fermi level are averaged over about 0.1 eV, so beside a steep edge they take in its tail.", "The rest of the states lies in shells that aren't named, such as most elements' outer s, or in no orbital, as between the atoms. Most metals' empty p shells aren't projected on, so their neighbours' counts and shares take in part of that weight.", "The empty d shell of Ca is projected on for the shares, and not for the counts.", "The d shell of Ca is wide enough to take in part of the neighbours' states, so its weight at the Fermi level can be too high."], "values": {"filled_shells": {"Cu 3d": {"electrons_per_atom": 9.7, "centre_eV": -3.99, "lower_mark_eV": -4.8, "upper_mark_eV": -3.0}, "Ga 4s": {"electrons_per_atom": 1.2, "centre_eV": -6.2, "lower_mark_eV": -9.9, "upper_mark_eV": -1.7}, "Ga 4p": {"electrons_per_atom": 2.3, "centre_eV": -3.53, "lower_mark_eV": -8.3, "upper_mark_eV": -0.8}}, "states_at_the_fermi_level_per_eV_per_atom": 0.24, "mean_states_per_eV_per_atom_in_ranges_from_the_fermi_level": {"−1.5 to 0 eV": 0.32, "−0.3 to 0 eV": 0.24, "0 to 0.3 eV": 0.26, "0 to 1.5 eV": 0.32}, "shares_at_the_fermi_level_percent": {"Ga 4p": 55, "Ga 4s": 19, "Ca 3d": 16, "Cu 3d": 5, "the rest": 5}, "states_at_the_fermi_level_per_eV_per_atom_of_its_element": {"Ca 3d": 0.23, "Cu 3d": 0.07, "Ga 4s": 0.071, "Ga 4p": 0.2}}, "structure": {"cell": {"a": 4.115, "b": 15.353, "c": 6.738}, "sites": [["Ca", "4c", 0, 0.3779, 0.25], ["Cu", "4c", 0, 0.7252, 0.25], ["Ga", "4a", 0, 0, 0], ["Ga", "4c", 0, 0.5676, 0.25], ["Ga", "8f", 0, 0.1819, 0.0538]], "relaxed_in": "r²SCAN", "starting_structure": "a calculated one from the Alexandria database"}, "ground_state": {"method": "r²SCAN", "program": "our DFT code", "energy_above_hull_meV_per_atom": 46, "magnetic_order": "none"}, "notes_on_the_results": {"notes": ["Within 1.5 eV of the Fermi level the density of states, per eV and atom and averaged over about 0.1 eV, is highest (0.46) at the lower end of that range. Within 1.5 eV of the Fermi level it is lowest (0.24) at −0.05 eV."]}, "run_times": {"this_property": ["Our DFT code, r²SCAN single point with density of states, 2 runs (12 atoms, 486 k-points, 2,890-point k-mesh for the density of states): 60 to 62 s each on 16 vCPUs (AMD EPYC).", "Of these, the runs added for the analysis of the shells (methods run: r²SCAN) used 16 vCPU-minutes.", "Of these, the runs added for the analysis of the Fermi level (methods run: r²SCAN) used 17 vCPU-minutes.", "A calculation may also rest on runs that weren't added for it."]}}